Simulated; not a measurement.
{"series": "Core levels after adsorption of CFx on bare C54-TiSi₂(001)", "what_changes": "the number of F", "about": "These values are gathered from the members' own records, and the series may have further members that aren't given here. A pair of members is compared in the methods that have both. The methods disagree on it if two put it in opposite orders, each by more than any stated margin, and it's otherwise too close to tell if one is within that margin. Signs are counted likewise. A percentage is null where the mean size is within the margin. Agreement between methods doesn't show that they're right.", "quantities": [{"quantity": "C 1s binding energy from the Fermi level, in eV", "methods_and_checks": ["Plane-wave PAW DFT in VASP 6.6.1, as the difference of total energies with and without a core hole, corrected on a surface for the hole's periodic images. Each functional takes the same structure, which r²SCAN+rVV10 in our DFT code relaxed, mostly from a learned potential's proposal. Each element's binding energies are tied to one measured line, so the functionals' agreement on their size shows little, and it's their changes between members that test them. The runs have a frozen core, and on our test molecules r²SCAN's 2p shifts of Al, Si, P and S were on average 6 to 7% larger than all-electron PySCF's, by up to 0.6 eV, and some metals' were off by as large a share or more. A small shift whose initial- and final-state parts nearly cancel can be off by a larger one. A member with unlike atoms of an element gives the sort that its note names. Unless the quantity names an element, that atom can be of another element from one member to the next, as the one that binds comes first. Outside metals each face has its own zero, its vacuum level, so a change of binding energy between faces includes that of their potentials, and spectra wouldn't show it as it stands. Members can differ in their site and coverage, and their own records have the known errors."], "members": [{"member": "CF", "note": "1s of C in CF, bonded to F, and to 2 Si and 2 Ti of the surface; its sort is unchecked against measurements", "r²SCAN": 284.73, "RPBE": 284.74, "PBEsol": 284.95}, {"member": "CF2", "note": "1s of C in CF2, bonded to 2 F, and to 2 Si and 2 Ti of the surface; its sort is unchecked against measurements", "r²SCAN": 287.21, "RPBE": 287.06, "PBEsol": 287.22}, {"member": "CF3", "note": "1s of C in CF3, bonded to 3 F, and to Si of the surface; its sort is unchecked against measurements", "r²SCAN": 290.72, "RPBE": 290.42, "PBEsol": 290.53}], "agreement": {"margin": 0.1, "all methods": {"on_each_member's_sign": {"agree": 3, "disagree": 0}, "on_each_pair's_order": {"agree": 3, "disagree": 0}}, "RPBE against r²SCAN": {"on_each_member's_sign": {"agree": 3, "disagree": 0}, "on_each_pair's_order": {"agree": 3, "disagree": 0}, "mean_difference": -0.147, "mean_absolute_difference_as_percent_of_the_mean_size": 0.1, "mean_absolute_difference_in_changes_between_members_as_percent_of_their_mean_size": 5.2}, "PBEsol against r²SCAN": {"on_each_member's_sign": {"agree": 3, "disagree": 0}, "on_each_pair's_order": {"agree": 3, "disagree": 0}, "mean_difference": 0.0133, "mean_absolute_difference_as_percent_of_the_mean_size": 0.0, "mean_absolute_difference_in_changes_between_members_as_percent_of_their_mean_size": 6.8}}}, {"quantity": "F 1s binding energy from the Fermi level, in eV", "methods_and_checks": ["Plane-wave PAW DFT in VASP 6.6.1, as the difference of total energies with and without a core hole, corrected on a surface for the hole's periodic images. Each functional takes the same structure, which r²SCAN+rVV10 in our DFT code relaxed, mostly from a learned potential's proposal. Each element's binding energies are tied to one measured line, so the functionals' agreement on their size shows little, and it's their changes between members that test them. The runs have a frozen core, and on our test molecules r²SCAN's 2p shifts of Al, Si, P and S were on average 6 to 7% larger than all-electron PySCF's, by up to 0.6 eV, and some metals' were off by as large a share or more. A small shift whose initial- and final-state parts nearly cancel can be off by a larger one. A member with unlike atoms of an element gives the sort that its note names. Unless the quantity names an element, that atom can be of another element from one member to the next, as the one that binds comes first. Outside metals each face has its own zero, its vacuum level, so a change of binding energy between faces includes that of their potentials, and spectra wouldn't show it as it stands. Members can differ in their site and coverage, and their own records have the known errors."], "members": [{"member": "CF", "note": "1s of F in CF, bonded to C; its sort is unchecked against measurements", "r²SCAN": 685.48, "RPBE": 685.45, "PBEsol": 685.51}, {"member": "CF2", "note": "1s of F in CF2, bonded to C, and to Ti of the surface; its sort is unchecked against measurements", "r²SCAN": 686.16, "RPBE": 686.03, "PBEsol": 686.13}, {"member": "CF3", "note": "1s of F in CF3, bonded to C, and to Ti of the surface; its sort is unchecked against measurements", "r²SCAN": 687.29, "RPBE": 687.11, "PBEsol": 687.22}], "agreement": {"margin": 0.1, "all methods": {"on_each_member's_sign": {"agree": 3, "disagree": 0}, "on_each_pair's_order": {"agree": 3, "disagree": 0}}, "RPBE against r²SCAN": {"on_each_member's_sign": {"agree": 3, "disagree": 0}, "on_each_pair's_order": {"agree": 3, "disagree": 0}, "mean_difference": -0.113, "mean_absolute_difference_as_percent_of_the_mean_size": 0.0, "mean_absolute_difference_in_changes_between_members_as_percent_of_their_mean_size": 8.3}, "PBEsol against r²SCAN": {"on_each_member's_sign": {"agree": 3, "disagree": 0}, "on_each_pair's_order": {"agree": 3, "disagree": 0}, "mean_difference": -0.0233, "mean_absolute_difference_as_percent_of_the_mean_size": 0.0, "mean_absolute_difference_in_changes_between_members_as_percent_of_their_mean_size": 5.5}}}, {"quantity": "shift from the substrate's own line, of a surface atom that the species has changed, in eV", "methods_and_checks": ["Plane-wave PAW DFT in VASP 6.6.1, as the difference of total energies with and without a core hole, corrected on a surface for the hole's periodic images. Each functional takes the same structure, which r²SCAN+rVV10 in our DFT code relaxed, mostly from a learned potential's proposal. Each element's binding energies are tied to one measured line, so the functionals' agreement on their size shows little, and it's their changes between members that test them. The runs have a frozen core, and on our test molecules r²SCAN's 2p shifts of Al, Si, P and S were on average 6 to 7% larger than all-electron PySCF's, by up to 0.6 eV, and some metals' were off by as large a share or more. A small shift whose initial- and final-state parts nearly cancel can be off by a larger one. A member with unlike atoms of an element gives the sort that its note names. Unless the quantity names an element, that atom can be of another element from one member to the next, as the one that binds comes first. Outside metals each face has its own zero, its vacuum level, so a change of binding energy between faces includes that of their potentials, and spectra wouldn't show it as it stands. Members can differ in their site and coverage, and their own records have the known errors."], "members": [{"member": "CF", "note": "2p3/2 of surface Ti bonded to 8 Si, and to C of the species; its sort is unchecked against measurements", "r²SCAN": 0.43, "RPBE": 0.4, "PBEsol": 0.4}, {"member": "CF2", "note": "2p3/2 of surface Ti bonded to 7 Si, and to F and C of the species; its sort is unchecked against measurements", "r²SCAN": 0.52, "RPBE": 0.48, "PBEsol": 0.49}, {"member": "CF3", "note": "2p3/2 of surface Ti bonded to 8 Si, and to F of the species; its sort is unchecked against measurements", "r²SCAN": 0.6, "RPBE": 0.55, "PBEsol": 0.55}], "agreement": {"margin": 0.1, "all methods": {"on_each_member's_sign": {"agree": 3, "disagree": 0}, "on_each_pair's_order": {"agree": 1, "disagree": 0, "too_close_to_tell": 2}}, "RPBE against r²SCAN": {"on_each_member's_sign": {"agree": 3, "disagree": 0}, "on_each_pair's_order": {"agree": 1, "disagree": 0, "too_close_to_tell": 2}, "mean_difference": -0.04, "mean_absolute_difference_as_percent_of_the_mean_size": 7.7, "mean_absolute_difference_in_changes_between_members_as_percent_of_their_mean_size": 11.8}, "PBEsol against r²SCAN": {"on_each_member's_sign": {"agree": 3, "disagree": 0}, "on_each_pair's_order": {"agree": 1, "disagree": 0, "too_close_to_tell": 2}, "mean_difference": -0.0367, "mean_absolute_difference_as_percent_of_the_mean_size": 7.1, "mean_absolute_difference_in_changes_between_members_as_percent_of_their_mean_size": 11.8}}}]}